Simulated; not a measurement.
{"formula": "Sc4Co3", "space_group": "R-3m", "property": "electric field gradients and quadrupole couplings", "method": {"name": "r²SCAN", "program": "dft", "known_error": "In our tests on 74 crystals, none a known magnet or with a U, 83 quadrupole couplings lay typically 10% from the measured ones, but small ones can be far off, and in four salts with nearly degenerate d orbitals Fe's Mössbauer splittings were mostly 1.6 to 3 times too large."}, "notes": ["The gradients are for atoms at rest. Vzz is the tensor's principal value of largest size. A coupling is the size of eQVzz/h, for the isotope's tabulated quadrupole moment Q (Stone, IAEA, INDC(NDS)-0833, 2021). A site's number counts its element's sites in the structure's order.", "The gradients are those of the magnetic state, whose order, uneven filling of the orbitals or slight distortion can give a site a gradient or an asymmetry that the structure's symmetry forbids. Where it makes a site's atoms differ, the largest is given. An NQR line leaves out the hyperfine field of that order, which would split it.", "The remaining notes are on the crystal's structure and ground state.", "r²SCAN puts the magnetic metals Cr, Fe and Co too low in energy beside many of their compounds, so one that has been made can seem unstable, most of all where that element is among its competing phases.", "r²SCAN can give a metal moments that are too large, or that the real one lacks, and can choose the wrong order."], "caution": "Some of these results are doubtful; see the notes after them.", "values": {"sites": {"Sc1": {"Vzz_1e21_V_per_m2": -2.19, "asymmetry": 0.29, "Vzz_axis": "towards a neighbouring Co", "isotope": "45Sc", "quadrupole_coupling_size_MHz": 11.6, "highest_NQR_line_MHz": 2.47}, "Sc2": {"Vzz_1e21_V_per_m2": 2.13, "asymmetry": 0.46, "Vzz_axis": "at 12° to its shortest bond (to Co)", "isotope": "45Sc", "quadrupole_coupling_size_MHz": 11.3, "highest_NQR_line_MHz": 2.37}, "Co1": {"Vzz_1e21_V_per_m2": -1.32, "asymmetry": 0.43, "isotope": "59Co", "quadrupole_coupling_size_MHz": 13.4, "highest_NQR_line_MHz": 2.83}, "Co2": {"Vzz_1e21_V_per_m2": -0.18, "asymmetry": 0.51, "isotope": "59Co", "quadrupole_coupling_size_MHz": 1.85, "highest_NQR_line_MHz": 0.386}}}, "structure": {"cell": {"a": 4.408, "c": 21.427}, "sites": [["Sc", "6c", 0, 0, 0.1259], ["Sc", "6c", 0, 0, 0.377], ["Co", "3a", 0, 0, 0], ["Co", "6c", 0, 0, 0.2536]], "relaxed_in": "r²SCAN", "starting_structure": "a calculated one from the Alexandria database"}, "ground_state": {"method": "r²SCAN", "program": "dft", "energy_above_hull_meV_per_atom": 108, "magnetic_order": "antiferromagnetic"}, "notes_on_the_results": {"notes": ["At Co1 and Co2, a coarser mesh of k-points may change the gradient by up to a quarter, or by 0.04 × 10²¹ V/m² where it is small.", "The remaining notes are on the crystal's structure and ground state.", "In its magnetic order, a distortion strains the crystal by up to 1.0% and shifts atoms by up to 0.02 Å, which is averaged out in the structure that is given."]}, "run_times": {"this_property": ["r²SCAN single point with electric field gradients, 6 runs (14 atoms, spin-polarised): from 66 s (384 k-points) to 3.3 min (768 k-points) on 16 vCPUs (AMD EPYC), summing to 13 min."]}}